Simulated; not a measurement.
{"formula": "Ca3(BO3)As", "space_group": "P6_3/mmc", "property": "Seebeck coefficient against doping and temperature", "of": {"carriers": "holes"}, "method": {"name": "Boltzmann equation at a constant relaxation time, on r²SCAN's bands with spin–orbit coupling", "program": "The DFT code and BoltzTraP2 26.3.1", "known_error": "In our only tests with gaps over 1 eV in r²SCAN, on three oxides and TiCoSb, whose gaps reach 2.2 eV, it fell short of all 14 measured coefficients, typically by a third. Our checks add no k-points between the lines that a note describes, so a value can occasionally be off by several times what they show, above all where many bands cross near an edge, as in a supercell."}, "notes": ["Each mass is that of one parabolic band with as many holes and the same conductivity or Seebeck coefficient.", "The values without an axis are for grains of all orientations side by side.", "While one sign of carrier conducts, the coefficient depends on how the relaxation time changes with energy, and not on its length. The second set of values has scattering in proportion to the density of states, which in doped crystals missed measurements by more, nearly always falling short, and sometimes had the wrong sign.", "Doping only moves the Fermi level in the static crystal's bands, which is crude at 10²¹ per cm³. Phonon drag and polarons are left out, and whether the crystal can be so doped or so heated isn't calculated.", "The remaining notes are on the crystal's structure and ground state.", "The gap in r²SCAN is typically 20 to 30% too narrow, by our tests."], "caution": "Some of these results are doubtful; see the notes after them.", "structure": {"cell": {"a": 5.072, "c": 12.116}, "sites": [["Ca", "2b", 0, 0, 0.25], ["Ca", "4f", "1/3", "2/3", 0.6057], ["B", "2c", "1/3", "2/3", 0.25], ["As", "2a", 0, 0, 0], ["O", "6h", 0.4891, 0.9782, 0.25]], "relaxed_in": "r²SCAN", "starting_structure": "a calculated one, made by putting other elements into a structure from the Materials Project or the Crystallography Open Database and relaxing it with the learned potential PET-OMat"}, "values": {"net_doping_per_cm3": [1e+18, 1e+19, 1e+20, 1e+21], "seebeck_coefficient_microvolt_per_K": {"300 K": [652, 457, 288, 157], "600 K": [800, 602, 406, 218], "900 K": [848, 649, 451, 256]}, "seebeck_coefficient_with_scattering_by_density_of_states_microvolt_per_K": {"300 K": [481, 286, 115, 68], "600 K": [660, 462, 272, 134], "900 K": [760, 562, 367, 197]}, "seebeck_coefficient_by_axis_microvolt_per_K": {"a": {"300 K": [582, 387, 218, 115], "600 K": [772, 575, 382, 218], "900 K": [858, 659, 463, 276]}, "c": {"300 K": [733, 536, 350, 175], "600 K": [814, 616, 418, 218], "900 K": [843, 644, 446, 246]}}, "conductivity_over_relaxation_time_1e18_per_ohm_m_s": {"300 K": [0.012, 0.12, 1.1, 10], "600 K": [0.0099, 0.099, 0.98, 9.4], "900 K": [0.0088, 0.088, 0.87, 8.5]}, "conductivity_over_relaxation_time_by_axis_1e18_per_ohm_m_s": {"a": {"300 K": [0.0099, 0.096, 0.79, 4.6], "600 K": [0.005, 0.05, 0.48, 4.1], "900 K": [0.0043, 0.043, 0.42, 4.1]}, "c": {"300 K": [0.017, 0.17, 1.8, 22], "600 K": [0.02, 0.2, 2.0, 20], "900 K": [0.018, 0.18, 1.8, 17]}}, "fermi_level_below_the_valence_band_top_eV": {"300 K": [-0.11, -0.05, 0.01, 0.1], "600 K": [-0.32, -0.2, -0.08, 0.06], "900 K": [-0.55, -0.37, -0.19, 0.0]}, "conductivity_mass_in_electron_masses": {"300 K": [2.3, 2.3, 2.5, 2.7], "600 K": [2.9, 2.9, 2.9, 3.0], "900 K": [3.2, 3.2, 3.2, 3.3]}, "seebeck_mass_in_electron_masses": {"300 K": [3.4, 3.5, 4.3, 6.5], "600 K": [5.4, 5.4, 5.4, 5.6], "900 K": [5.2, 5.2, 5.2, 5.1]}, "highest_power_factor_over_relaxation_time_1e10_W_per_m_K2_s": {"300 K": 26, "600 K": 45, "900 K": 56}, "doping_at_that_power_factor_per_cm3": {"300 K": 1e+21, "600 K": 1e+21, "900 K": 1e+21}, "seebeck_coefficient_at_that_power_factor_microvolt_per_K": {"300 K": 157, "600 K": 218, "900 K": 256}, "gap_of_these_bands_eV": 2.79}, "ground_state": {"method": "r²SCAN", "program": "dft", "energy_above_hull_meV_per_atom": 0, "magnetic_order": "none"}, "notes_on_the_results": {"notes": ["The bands have a gap of 2.79 eV, against a gap of 2.85 eV without spin–orbit coupling.", "The sums count the calculated bands' states within 1.2 eV of the band edges, with BoltzTraP2's limit on the Fermi function's argument (fd._FD_XMAX) set to 60. For the second set, our script finds the mean squared velocity at each energy in bins of 0.005 meV, on up to eight randomly shifted k-meshes.", "BoltzTraP2 interpolated the bands from 210 k-points that symmetry leaves distinct, and misses further points near the edges by about 2 meV. The crystal's lattice planes lie up to 12.1 Å apart, so each k-point near a band edge was put on a line of 12 across the zone, at right angles to those planes. As a check, the sums were repeated with lines of half as many, and with a Fourier series that is smoother from one line to the next, each time with other random shifts. That changes the given tables of Seebeck coefficients and conductivities by 3% or less, with a coefficient's size taken as at least 86 μV/K and at most 500.", "The highest power factor is sought among the dopings of 10¹⁷ to 10²¹ per cm³ that give the coefficient the carriers' own sign, and leave the Fermi level within 0.5 eV of the gap. At 300, 600 and 900 K it is still rising at one of those limits."]}, "run_times": {"this_property": ["r²SCAN+SOC single point with band energies, 3 runs (16 atoms, 50 k-points): from 10 s (bands at 6 k-points) to 41 s (bands at 94 k-points) on 16 vCPUs (AMD EPYC), summing to 62 s.", "r²SCAN+SOC single point with band energies (16 atoms, 50 k-points, bands at 128 k-points): 2.4 min on 16 vCPUs (Intel Xeon).", "BoltzTraP2, band interpolation and Boltzmann transport, 3 runs (16 atoms, 12 bands): from 19 s to 21 s (both of those: 210 irreducible k-points) on 4 vCPUs (AMD EPYC), summing to 61 s.", "Together these used 60 vCPU-minutes."]}}